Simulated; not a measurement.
{"formula": "Ba2EuCmO6", "space_group": "Fm-3m", "property": "effective masses", "method": {"name": "r²SCAN without spin–orbit coupling or phonons, as the bare bands' conductivity masses, averaged over each edge's carriers at 300 K", "program": "The DFT code and BoltzTraP2 26.3.1", "known_error": "We have no test on magnets or on f bands, whose masses depend strongly on the functional."}, "notes": ["The distance to the next band is the least at one k-point, among the states within 0.1 eV of the edge.", "The masses are averaged over magnetic domains.", "A density-of-states mass is that of one band with both spins which would hold as many carriers.", "The moments are held in their order, which a real crystal may have lost at 300 K. Another order, even of nearly the same energy, can halve or double a heavy mass.", "In reality an actinide's 5f bands are much changed by spin–orbit coupling and by correlation, which are left out, so the figures for any edge that is made of them are only a rough guide.", "Coordinates of k are in the reciprocal axes of the conventional cell.", "The remaining notes are on the crystal's structure and ground state.", "Nearly all the compounds of Cm from which the hull is built are copies of like elements' compounds, so a missing competing phase is likelier than usual.", "r²SCAN puts Eu's filled 4f levels too high, which narrows the gap of a compound of divalent Eu or closes it, and its volume can be 5% too small. It also binds trivalent Eu too weakly, by about 0.6 eV for each Eu atom beyond its usual error, in our test against measurement.", "Beside the open 4f shell of trivalent Ce, Eu or Yb, the gap in r²SCAN usually opens at the 4f levels, and was 4 to 8 times too narrow in our tests on five oxides.", "With spin–orbit coupling a gap in r²SCAN is usually too narrow, so it needn't be nearer the real one than the gap without.", "r²SCAN can choose the wrong magnetic order, or give one to a crystal that really has none."], "caution": "Some of these results are doubtful; see the notes after them.", "values": {"electron_mass_mₑ": 0.43, "electron_density_of_states_mass_mₑ": 5.8, "effective_density_of_conduction_states_at_300_K_per_cm3": 3.5e+20, "conduction_bottom_at": "L", "distance_to_the_next_conduction_band_of_its_spin_eV": 0.01, "distance_to_the_conduction_bottom_of_the_other_spin_eV": 2.46, "hole_mass_mₑ": 0.96, "hole_density_of_states_mass_mₑ": 4.1, "effective_density_of_valence_states_at_300_K_per_cm3": 2.1e+20, "valence_top_at": "near k = (0.97, 0.47, 0)", "distance_to_the_next_valence_band_of_its_spin_eV": 0.01, "distance_to_the_valence_top_of_the_other_spin_eV": 1.16}, "structure": {"cell": {"a": 8.758}, "sites": [["Ba", "8c", 0.25, 0.25, 0.25], ["Eu", "4a", 0, 0, 0], ["Cm", "4b", 0.5, 0.5, 0.5], ["O", "24e", 0.2547, 0, 0]], "relaxed_in": "r²SCAN", "starting_structure": "a guess, made by putting other elements into another crystal's structure, with its cell estimated from like compounds, by learned potentials and a fit to DFT's volumes"}, "ground_state": {"method": "r²SCAN", "program": "dft", "energy_above_hull_meV_per_atom": 15, "magnetic_order": "ferromagnetic", "kind_of_order_is_decided_in_this_method": false}, "notes_on_the_results": {"notes": ["Spin–orbit coupling, which is left out, takes much of r²SCAN's gap, so the real masses may be far from these, and even several times lighter.", "HSE06 leaves no gap, so the real crystal may be a semimetal without these band edges.", "The remaining notes are on the crystal's structure and ground state.", "Its Eu has a moment of about 6 μB, which marks it as trivalent, or nearly so. The real trivalent ion has no moment in its ground state, since its orbital moment, which is left out here, cancels its spin. r²SCAN also puts its one empty majority-spin 4f level at or just above the Fermi level, which closes any real gap or makes it far too narrow.", "A distortion to a lower symmetry strains the crystal by up to 0.6% and shifts atoms by up to 0.05 Å, which is averaged out in the structure that is given."]}, "run_times": {"this_property": ["r²SCAN single point with band energies, 2 runs (10 atoms, 6×6×6 k-mesh, spin-polarised): 32 s (bands at 1 k-point) and 84 s (bands at 40 k-points) on 4 vCPUs.", "r²SCAN single point with band energies, 5 runs (10 atoms, 6×6×6 k-mesh, spin-polarised): from 21 s (bands at 261 k-points) to 56 s (bands at 265 k-points) on 16 vCPUs, summing to 3.4 min.", "BoltzTraP2, band interpolation and Boltzmann transport (10 atoms, 5 bands, 765 irreducible k-points): 28 s on 4 vCPUs (AMD EPYC).", "Together these used 64 vCPU-minutes."]}}